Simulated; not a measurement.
{"formula": "Y4W2Ge3C3", "space_group": "C2/c", "property": "Bader charges", "method": {"name": "r²SCAN, with Bader's analysis of the density", "program": "our DFT code", "known_error": "In our tests on over 100 crystals, our DFT code's and VASP's mean charges of an element differed by 0.01 e in the median, and by about 0.3 e at most, in perchlorates, where our DFT code's match a calculation with all the electrons."}, "notes": ["A Bader charge is not an oxidation state: in a salt it's usually smaller, and in an alloy it also counts how the atoms share the space.", "Our own script averages the atoms' charges, and gives any maximum of the density on a bond between two like atoms of a non-metal or metalloid to those atoms.", "Electrons between the atoms, as in an electride, count as an atom's unless the density has a maximum there.", "The values leave out spin–orbit coupling."], "structure": {"cell": {"a": 10.192, "b": 5.958, "c": 13.965, "beta": 104.43}, "sites": [["Y", "8f", 0.1181, 0.0727, 0.1037], ["Y", "8f", 0.2088, 0.0907, 0.3959], ["W", "8f", 0.0661, 0.4097, 0.9262], ["Ge", "4e", 0, 0.831, 0.25], ["Ge", "8f", 0.1267, 0.4611, 0.2472], ["C", "4c", 0.25, 0.25, 0], ["C", "8f", 0.0741, 0.2773, 0.5]], "relaxed_in": "r²SCAN", "starting_structure": "a calculated one from the Open Quantum Materials Database"}, "values": {"mean_charges_e": {"Y": 1.66, "W": 1.01, "Ge": -1.01, "C": -1.88}, "mean_basin_volumes_Å3": {"Y": 14.6, "W": 15.9, "Ge": 24.1, "C": 14.2}}, "ground_state": {"method": "r²SCAN", "program": "our DFT code", "energy_above_hull_meV_per_atom": 94, "magnetic_order": "none"}, "run_times": {"this_property": ["Our DFT code, r²SCAN single point with Bader charges (24 atoms, 243 k-points): 32 s on 16 vCPUs (Intel Xeon)."]}}